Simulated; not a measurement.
{"formula": "Pu2(CN2)3", "space_group": "C2/m", "property": "phonon spectrum", "method": {"name": "harmonic phonons by finite displacements in r²SCAN", "program": "The DFT code for the forces and phonopy 4.13 for the interpolation, with our own scripts for the force constants and sums", "known_error": "In our tests of r²SCAN on magnetic insulators, mostly with a U, the highest optical frequency at Γ, without any longitudinal shift, was typically 1% from the measured one and at worst 35% (17 crystals), and the entropy, which lacks the spins' part, up to 22% too low (4)."}, "notes": ["The force constants are from frozen waves at 6 distinct wavevectors, on a superlattice that is at least 7 Å across.", "The LO–TO splitting is from Born charges and ε∞ found by perturbation theory with PBEsol+U, on the crystal as relaxed in PBEsol+U, with a U of 4 eV on Pu, so the longitudinal modes and the highest frequency are less sure than the rest.", "The optical frequencies at Γ are without the shift of the longitudinal modes.", "On a superlattice under 10 Å across the displacements may be off by 5% or more, since it has few of the long waves on which they rest.", "The sums over the modes are given whether or not the crystal survives to each temperature, and leave out anharmonicity, thermal expansion and the spins' part.", "An instability between the calculated wavevectors could be missed, as could a weak one to a uniform strain.", "The Debye temperature is that of a Debye spectrum with the same mean frequency, and can lie far from the usual one, which rests on the sound waves.", "The dispersion's lines are in the reciprocal axes of the conventional cell, and run from Γ up to the wave that doubles the primitive cell. A point with * is interpolated, which is least sure for the lowest branches, and can make a real mode imaginary. At ζ = 0 the longitudinal modes have their shift for that direction. On a superlattice under 10 Å across, a low mode with * can be off by half or more, as one was in our test of HfVGe.", "Wavevectors q are in the reciprocal axes of the conventional cell.", "The vibrations are calculated without spin–orbit coupling, which can shift them with such heavy atoms.", "We haven't tested the vibrations of any compound of Np, Pu, Am or Cm against measurement.", "The remaining notes are on the crystal's structure and ground state.", "A partly filled 5f shell has several states in r²SCAN, and a calculation can end in one that is up to 0.1 eV per atom above the lowest, with another gap and another ranking of the magnetic orders.", "r²SCAN puts the filled 5f levels of plutonium too high and the empty ones too low, so the real gap may be much wider than r²SCAN's.", "r²SCAN can choose the wrong magnetic order, or give one to a crystal that really has none."], "caution": "The crystal's structure or ground state is in some doubt; see the notes after the results.", "values": {"has_imaginary_modes": false, "highest_frequency_cm-1": 2202, "optical_frequencies_at_gamma_cm-1": [59, 62, 133, 153, 164, 166, 192, 195, 216, 216, 223, 255, 260, 261, 304, 311, 322, 345, 616, 621, 641, 657, 662, 686, 1309, 1314, 1332, 1978, 2030, 2049], "highest_longitudinal_frequency_at_gamma_cm-1": 2202, "frequencies_at_zone_boundary_cm-1": {"q = (0, 0, 1/2)": [36, 41, 63, 95, 107, 113, 142, 162, 193, 196, 229, 252, 264, 265, 274, 282, 284, 294, 300, 327, 364, 617, 622, 644, 658, 664, 678, 1303, 1304, 1324, 2031, 2067, 2202], "q = (1, 0, 0)": [38, 40, 41, 51, 85, 102, 156, 164, 182, 202, 207, 214, 216, 221, 255, 266, 296, 303, 311, 333, 354, 618, 638, 640, 656, 662, 690, 1309, 1315, 1332, 1986, 2040, 2046], "q = (1, 0, 1/2)": [45, 59, 77, 84, 113, 118, 124, 178, 182, 199, 235, 251, 259, 274, 275, 276, 286, 290, 298, 341, 349, 616, 629, 639, 658, 665, 679, 1302, 1305, 1324, 2018, 2132, 2140], "q = (1/2, 1/2, 0)": [52, 64, 77, 103, 113, 142, 146, 155, 196, 200, 210, 217, 222, 241, 260, 269, 280, 281, 306, 317, 354, 614, 631, 642, 659, 673, 688, 1310, 1310, 1331, 1978, 2047, 2047], "q = (1/2, 1/2, 1/2)": [70, 71, 88, 95, 101, 103, 110, 160, 204, 214, 231, 232, 251, 265, 269, 271, 274, 291, 298, 360, 400, 612, 629, 642, 658, 665, 680, 1304, 1304, 1322, 2033, 2036, 2055]}, "dispersion_cm-1": {"(ζ, 0, 0)": {"ζ = 0": [0, 0, 0, 59, 62, 133, 153, 164, 179, 192, 203, 216, 223, 227, 255, 261, 304, 311, 313, 322, 361, 616, 637, 641, 657, 662, 693, 1309, 1314, 1332, 1978, 2030, 2057], "ζ = 1/2*": [21, 24, 48, 56, 58, 123, 154, 164, 181, 196, 204, 214, 222, 224, 255, 263, 303, 304, 311, 329, 358, 617, 637, 640, 656, 662, 692, 1309, 1314, 1332, 1982, 2033, 2054], "ζ = 1": [38, 40, 41, 51, 85, 102, 156, 164, 182, 202, 207, 214, 216, 221, 255, 266, 296, 303, 311, 333, 354, 618, 638, 640, 656, 662, 690, 1309, 1315, 1332, 1986, 2040, 2046]}, "(0, ζ, 0)": {"ζ = 0": [0, 0, 0, 59, 62, 133, 163, 164, 166, 192, 195, 216, 216, 255, 260, 261, 298, 311, 318, 322, 345, 621, 622, 641, 662, 671, 685, 1309, 1314, 1332, 1978, 2030, 2049], "ζ = 1/2*": [52, 66, 78, 96, 121, 138, 148, 155, 193, 206, 207, 216, 226, 241, 256, 273, 278, 282, 306, 317, 354, 614, 631, 642, 659, 673, 688, 1310, 1310, 1331, 1978, 2047, 2047], "ζ = 1": [38, 40, 41, 51, 85, 102, 156, 164, 182, 202, 207, 214, 216, 221, 255, 266, 296, 303, 311, 333, 354, 618, 638, 640, 656, 662, 690, 1309, 1315, 1332, 1986, 2040, 2046]}, "(0, 0, ζ)": {"ζ = 0": [0, 0, 0, 59, 62, 133, 153, 164, 168, 192, 195, 216, 223, 255, 260, 261, 304, 311, 314, 322, 354, 616, 621, 641, 657, 662, 686, 1310, 1314, 1332, 1984, 2030, 2202], "ζ = 1/4*": [24, 27, 61, 87, 98, 119, 129, 168, 185, 190, 229, 233, 241, 259, 261, 279, 292, 299, 310, 316, 360, 617, 621, 643, 658, 663, 682, 1306, 1309, 1328, 2007, 2050, 2202], "ζ = 1/2": [36, 41, 63, 95, 107, 113, 142, 162, 193, 196, 229, 252, 264, 265, 274, 282, 284, 294, 300, 327, 364, 617, 622, 644, 658, 664, 678, 1303, 1304, 1324, 2031, 2067, 2202]}}, "density_of_states": {"bin_width_cm-1": 200, "percent_of_modes": [28, 36, 0, 18, 0, 0, 9, 0, 0, 1, 8, 0]}, "mean_frequency_cm-1": 552, "mean_frequency_by_element_cm-1": {"Pu": 97, "C": 847, "N": 557}, "debye_temperature_of_the_mean_frequency_K": 1060, "widest_gap_cm-1": 645, "branch_groups": [{"branches": 21, "range_cm-1": [0, 400], "kinetic_energy_percent": {"N": 57, "Pu": 29, "C": 14}}, {"branches": 3, "range_cm-1": [611, 644], "kinetic_energy_percent": {"C": 67, "N": 33}}, {"branches": 3, "range_cm-1": [656, 693], "kinetic_energy_percent": {"C": 63, "N": 37}}, {"branches": 2, "range_cm-1": [1302, 1315], "kinetic_energy_percent": {"N": 99}}, {"branches": 1, "range_cm-1": [1322, 1332], "kinetic_energy_percent": {"N": 100}}, {"branches": 3, "range_cm-1": [1977, 2202], "kinetic_energy_percent": {"C": 71, "N": 29}}], "zero_point_energy_meV_per_atom": 102.7, "vibrational_free_energy_meV_per_atom": {"50 K": 102, "100 K": 100, "200 K": 90, "298 K": 72, "600 K": -13, "1000 K": -176}, "vibrational_entropy_J_per_K_mol_atoms": {"50 K": 2.0, "100 K": 6.2, "200 K": 14.0, "298 K": 20.2, "600 K": 33.3, "1000 K": 44.5}, "isochoric_heat_capacity_J_per_K_mol_atoms": {"50 K": 3.7, "100 K": 8.5, "200 K": 14.0, "298 K": 16.8, "600 K": 20.7, "1000 K": 22.8}, "isochoric_specific_heat_at_298_K_J_per_g_K": 0.303, "mean_on_site_force_constant_N_per_m": {"Pu": 176, "C": 853, "N": 479}, "rms_displacement_along_one_axis_at_298_K_Å": {"Pu": 0.077, "C": 0.092, "N": 0.105}, "rms_displacement_along_one_axis_at_0_K_Å": {"Pu": 0.03, "C": 0.058, "N": 0.064}, "rms_displacement_by_axis_at_298_K_Å": {"Pu": {"a": 0.08, "b": 0.079, "c": 0.074}, "C": {"a": 0.095, "b": 0.104, "c": 0.076}, "N": {"a": 0.113, "b": 0.12, "c": 0.079}}}, "structure": {"cell": {"a": 14.727, "b": 3.954, "c": 5.304, "beta": 96.78}, "sites": [["Pu", "4i", 0.1352, 0, 0.5759], ["C", "2a", 0, 0, 0], ["C", "4i", 0.3312, 0, 0.9059], ["N", "4i", 0.0112, 0, 0.2325], ["N", "4i", 0.3138, 0, 0.6714], ["N", "4i", 0.3449, 0, 0.1358]], "relaxed_in": "r²SCAN", "starting_structure": "a calculated one, made by putting other elements into a structure from the Materials Project or the Crystallography Open Database and relaxing it with the learned potential PET-OMat"}, "ground_state": {"method": "r²SCAN", "program": "dft", "energy_above_hull_meV_per_atom": 0, "magnetic_order": "antiferromagnetic", "kind_of_order_is_decided_in_this_method": false}, "notes_on_the_results": {"notes": ["The zone's boundary is listed only where a wave doubles the cell. The softest mode there has 89% of its kinetic energy on Pu and 11% on N, and moves the atoms mostly along b. Pu moves furthest.", "The forces are those of its calculated antiferromagnetic order at 0 K.", "The remaining notes are on the crystal's structure and ground state.", "The ground state's moments on plutonium are the spins alone, without the orbital moments that spin–orbit coupling brings. The real moments on plutonium, and their order, may be quite different, or they may vanish.", "The magnetic order is undecided, since the lowest states are too close to rank with confidence.", "The gap depends on the order: in r²SCAN and on the same k-points, another state, with a net moment of 10.0 μB per formula unit, has a gap that is 0.07 eV narrower."]}, "run_times": {"this_property": ["r²SCAN single point, 99 runs (spin-polarised): from 84 s (22 atoms, 192 k-points) to 22 min (44 atoms, 96 k-points) on 16 vCPUs, summing to 15 h.", "r²SCAN single point, with its SCF unconverged, 3 runs (44 atoms, 96 k-points, spin-polarised): 18 to 32 min each on 16 vCPUs (Intel Xeon), summing to 75 min.", "PBEsol+U single point, 4 runs (22 atoms, spin-polarised): from 18 s (18 k-points, light settings) to 60 s (36 k-points) on 4 vCPUs (Intel Xeon), summing to 2.5 min.", "PBEsol+U single point (22 atoms, 140 k-points, spin-polarised): 34 s on 16 vCPUs (Intel Xeon).", "PBEsol+U search for the lowest filling of the orbitals, 2 runs (22 atoms, 12 k-points, spin-polarised, light settings): 20 s to 2.2 min each on 4 vCPUs (Intel Xeon).", "PBEsol+U relaxation (22 atoms, 36 k-points, spin-polarised, 7 steps): 46 s on 16 vCPUs (Intel Xeon).", "PBEsol+U single point with band energies, 2 runs (22 atoms, 140 k-points, spin-polarised): 42 s (bands at 28 k-points) and 52 s (bands at 73 k-points) on 16 vCPUs (Intel Xeon).", "PBEsol+U DFPT permittivity and Born charges with their ground state (22 atoms, 60 k-points, 384-point k-mesh for the field's response in a reduced basis, spin-polarised): 9.3 min on 16 vCPUs (Intel Xeon).", "phonopy, phonon spectrum and thermal properties from given force constants (11 atoms): 5 s on 4 vCPUs (AMD EPYC).", "phonopy, phonon density of states from given force constants (11 atoms): 3 s on 4 vCPUs (AMD EPYC).", "phonopy, phonon dispersion from given force constants (11 atoms): 1 s on 4 vCPUs (AMD EPYC).", "Together these used 261 vCPU-hours."]}}